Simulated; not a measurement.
{"formula": "YbS", "space_group": "Fm-3m", "property": "a first look at the mean thermal expansion and, from orthorhombic up, each axis's", "method": {"name": "quasi-harmonic phonons in a learned potential, starting from the crystal as relaxed in r²SCAN", "program": "the learned potential PET-OMat", "settings": {"potential": "PET-OMat"}, "run_in": "PET-OMat", "by_quantity": ["bulk modulus: PET-OMat, Reuss's bound at 300 K, on a structure that the potential relaxed and DFT didn't", "Grüneisen parameter, linear thermal expansion: PET-OMat, quasi-harmonic to first order, on a structure that the potential relaxed and DFT didn't, at 300 K", "heat capacity: PET-OMat, quasi-harmonic to first order, at constant pressure, on a structure that the potential relaxed and DFT didn't, at 300 K", "mean linear thermal expansion: PET-OMat, quasi-harmonic to first order, on a structure that the potential relaxed and DFT didn't"], "in_general": "The potential, not DFT, relaxes the crystal, whose phonons are calculated with it pulled and pushed. Grüneisen's relation gives the expansion, at the volume of 0 K. A potential's phonons can change erratically with strain. Which axis expands most is often wrong. The potential gives the forces and stresses. Our own scripts relax the crystal and take its compliance and force constants by finite differences, phonopy interpolates those, and the scripts sum over the modes.", "caveats": ["This first-order formula was chosen here over the full quasi-harmonic one because it matched measured expansions better, and this crystal may have been among those compared."]}, "values": {"mean_linear_thermal_expansion_at_300_K_by_a_learned_potential_in_10⁻⁶/K": 11.2, "mean_linear_thermal_expansion_from_300_to_1000_K_by_a_learned_potential_in_10⁻⁶/K": 11.9, "mean_Grüneisen_parameter_at_300_K_by_a_learned_potential": 1.79, "thermal_pressure_coefficient_at_300_K_by_a_learned_potential_in_MPa/K": 3.48, "Reuss_bulk_modulus_at_300_K_by_a_learned_potential_in_GPa": "99.0 (and 106.7 at 0 K without vibrations)", "heat_capacity_at_constant_pressure_at_300_K_by_a_learned_potential_in_J/(K·mol_of_atoms)": 23.5, "thermal_expansion_along_a_at_300_K_by_a_learned_potential_in_10⁻⁶/K": 11.2, "thermal_expansion_along_b_at_300_K_by_a_learned_potential_in_10⁻⁶/K": 11.2, "thermal_expansion_along_c_at_300_K_by_a_learned_potential_in_10⁻⁶/K": 11.2}, "structure": {"cell": {"a": 5.558}, "sites": [["Yb", "4a", 0, 0, 0], ["S", "4b", 0.5, 0.5, 0.5]], "relaxed_in": "r²SCAN", "starting_structure": "a measured one from the Crystallography Open Database"}, "notes_on_the_results": {"notes": ["Thermal expansion, quasi-harmonic to first order, in the learned potential PET-OMat, which learned PBE. The potential itself relaxed the crystal, to 19.66 Å³ per atom (8% less than in r²SCAN), and every value here is for that structure, which DFT didn't relax. The phonons are on a dense mesh, with the crystal pulled and pushed a little. It leaves out electrons, spins, defects, melting and other changes of phase, and any anharmonicity beyond the modes' shift with strain. PET-OMat learned Yb at one fixed valence.", "Structure as PET-OMat, and not DFT, relaxed it: {\"group\": \"Fm-3m\", \"cell\": {\"a\": 5.398}, \"sites\": [[\"Yb\", \"4a\", 0, 0, 0], [\"S\", \"4b\", 0.5, 0.5, 0.5]]} Neighbours: Yb has 6 S at 2.70 Å [YbS₆ octahedron]. S has 6 Yb at 2.70 Å. The shortest Yb–Yb distance is 3.82 Å.", "At 300 K the mean linear coefficient is 11.2 × 10⁻⁶/K. The mean coefficient is 6.9 at 100 K, 10.2 at 200 K, 11.6 at 400 K, 11.8 at 500 K, 12.0 at 700 K, 12.1 at 1000 K and 12.1 at 1300 K, and averages 11.9 from 300 to 1000 K. The modes and the stiffness are kept as at 0 K, so a real crystal's coefficient usually rises further when hot.", "At 300 K the coefficient is the mean Grüneisen parameter, 1.79, times the heat capacity, 1.94 J/(K cm³), over three times the bulk modulus, 103.5 GPa by Reuss's bound, all at the volume that zero-point motion gives at 0 K. The first two multiply to the thermal pressure coefficient, by which the pressure rises at fixed volume: 3.48 MPa/K.", "The lower half of the modes, at 83 cm⁻¹ on average and with 94% of their kinetic energy on Yb, have a Grüneisen parameter of 1.65, and add 5.5 × 10⁻⁶/K to the mean coefficient. For the upper half (280 cm⁻¹, 94% on S) those are 1.96 and 5.7.", "Zero-point motion changes the static crystal's volume by +0.50%, and warming to 300 K by a further +0.69%. That takes the bulk modulus from the static crystal's 106.7 GPa to 99.0. The heat capacity at 300 K is 23.1 J/(K·mol of atoms) at constant volume, and 23.5 at constant pressure."]}, "run_times": {"this_calculation": ["The learned potential PET-OMat, relaxation (2 atoms): 7 s on 4 vCPUs (AMD EPYC).", "The learned potential PET-OMat, relaxation, and quasi-harmonic phonons in supercells (2-atom unit cell): 25 s on 4 vCPUs (AMD EPYC).", "Together these used 2.1 vCPU-minutes."]}}